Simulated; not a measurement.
{"formula": "Rh2InSi", "space_group": "Pmmn", "property": "Bader charges", "method": {"name": "r²SCAN, with Bader's analysis of the density", "program": "our DFT code", "known_error": "In our tests on over 100 crystals, our DFT code's and VASP's mean charges of an element differed by 0.01 e in the median, and by about 0.3 e at most, in perchlorates, where our DFT code's match a calculation with all the electrons."}, "notes": ["A Bader charge is not an oxidation state: in a salt it's usually smaller, and in an alloy it also counts how the atoms share the space.", "Our own script averages the atoms' charges, and gives any maximum of the density on a bond between two like atoms of a non-metal or metalloid to those atoms.", "Electrons between the atoms, as in an electride, count as an atom's unless the density has a maximum there."], "structure": {"origin_choice": 2, "cell": {"a": 3.516, "b": 5.739, "c": 6.514}, "sites": [["Rh", "4e", 0.25, 0.5008, 0.1885], ["In", "2a", 0.25, 0.25, 0.5555], ["Si", "2b", 0.25, 0.75, 0.8934]], "relaxed_in": "r²SCAN", "starting_structure": "a calculated one from the Alexandria database"}, "values": {"mean_charges_e": {"Rh": -0.9, "In": 0.61, "Si": 1.2}, "mean_basin_volumes_Å3": {"Rh": 18.8, "In": 18.4, "Si": 9.8}}, "ground_state": {"method": "r²SCAN", "program": "our DFT code", "energy_above_hull_meV_per_atom": 17, "magnetic_order": "none"}, "run_times": {"this_property": ["Our DFT code, r²SCAN single point with Bader charges (8 atoms, 660 k-points): 37 s on 4 vCPUs (AMD EPYC)."]}}